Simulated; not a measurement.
{"formula": "Rb2GeSe3", "space_group": "C2/m", "property": "refractive index and optical absorption", "method": {"name": "r²SCAN+rVV10 by independent particles, moved to HSE06's gap, without excitons, local fields, phonons or spin–orbit coupling", "program": "dft", "known_error": "In our tests on 54 crystals with direct gaps over 1.2 eV, it missed the refractive index measured below the gap by 3% on average, while Abbe numbers were about a quarter too high, and absorption near the edge was often only half the measured."}, "notes": ["The onsets share the error of HSE06's gap. In our tests on 150 semiconductors to which it gave 1 to 4 eV, HSE06 missed the measured gap by 0.3 eV on average, and was up to about 1 eV too narrow in ionic ones.", "Coordinates of k are in the reciprocal axes of the conventional cell.", "The remaining notes are on the crystal's structure and ground state.", "The gap in r²SCAN+rVV10 is typically 20 to 30% too narrow, by our tests."], "values": {"refractive_index_at_long_wavelengths": 2.08, "electronic_permittivity": 4.34, "refractive_index_at_589_nm": 2.2, "refractive_index_at_589_nm_by_polarisation": {"along b": 2.11, "at 19° from a": 2.23, "at 15° from c": 2.24}, "birefringence_at_long_wavelengths": 0.118, "birefringence_at_589_nm": 0.131, "abbe_number": null, "onset_of_direct_absorption_at_1_per_μm_eV": 2.82, "onset_above_band_gap_eV": 0.37, "onset_of_direct_absorption_at_10_per_μm_eV": 3.45, "direct_absorption_at_589_nm_per_μm": 0, "efficiency_of_an_ideal_solar_cell_0.5_μm_thick_by_direct_absorption_percent": 5.8}, "structure": {"cell": {"a": 13.769, "b": 7.11, "c": 9.937, "beta": 124.15}, "sites": [["Rb", "4i", 0.0867, 0, 0.368], ["Rb", "4i", 0.3062, 0, 0.1795], ["Ge", "4i", 0.3801, 0, 0.8129], ["Se", "4g", 0, 0.2483, 0], ["Se", "4i", 0.1986, 0, 0.7725], ["Se", "4i", 0.3898, 0, 0.5894]], "relaxed_in": "r²SCAN+rVV10", "starting_structure": "a calculated one from the Materials Project"}, "ground_state": {"method": "r²SCAN+rVV10", "program": "dft", "energy_above_hull_meV_per_atom": 0, "magnetic_order": "none"}, "notes_on_the_results": {"notes": ["Every transition is moved up by 0.64 eV, which makes the least direct gap 2.56 eV, as in HSE06. The band gap in HSE06 is 2.45 eV, and without phonons nothing is absorbed between the two.", "The transition across r²SCAN+rVV10's least direct gap, at the zone-boundary point k = (1, 0, −0.5), is forbidden or nearly so: its Kane energy 2|p|²/m is under 0.01 eV. The first transition at that point whose mean Kane energy is 1 eV or more lies 2.38 eV higher.", "Some polarisation reaches 1 per μm at 2.76 eV, and at 3.08 eV all of them do, a spread of 0.32 eV. The first polarisation lies along b and the last at 55° from c, 90° apart.", "Up to 10 eV, the mean ε₂, smoothed, has peaks of 3.5 at 4.6 eV, 7.5 at 6.5 eV and 6.1 at 8.0 eV.", "The mean index rises by 0.1072 from 656 to 486 nm, for an Abbe number of 11.2, which doesn't count, since the crystal absorbs at or near those wavelengths.", "Sunlight (AM1.5G) offers 6.8 mA/cm² above the band gap of 2.45 eV, of which a film 500 nm thick on a mirror, with no reflection at its front, absorbs 3.0 by direct transitions. With only the radiative loss of a perfect absorber with that gap, a film's efficiency would be 5.8%."]}, "run_times": {"this_property": ["HSE06 single point with band energies (12 atoms, 30 k-points, bands at 4 k-points): 27 s on 16 vCPUs (AMD EPYC).", "r²SCAN+rVV10 single point with independent-particle optics, 2 runs (12 atoms, 45 k-points): 34 s (1 k-point for the optics, 25 empty bands) and 9.8 min (70 empty bands) on 4 vCPUs (AMD EPYC).", "Together these used 49 vCPU-minutes."]}}